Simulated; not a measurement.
{"formula": "CaMn(HAsO4)2·2H2O", "space_group": "P-1", "property": "magnetic ground state among collinear orders", "method": {"name": "r²SCAN+U+rVV10 (U = 1.7 eV on Mn)", "program": "dft", "known_error": "On oxides and halides with a U in our tests, it told rightly whether a magnet has a net moment or is an antiferromagnet in 158 of 184, missed measured ordered moments by 0.3 μB on average, and gave an order to 10 of 11 that really have none. Its competing phases and elements may have used one too. Put on one zero, their energies agreed within 0.13 meV per atom in nine of ten, but about one magnetic run in fifty ended in another state."}, "notes": ["The moments are spins alone, and a site's is that within a sphere whose radius is about 0.4 of its atom's shortest bond.", "In our tests on oxides of divalent Mn or Ni, the gap in r²SCAN with a U was mostly too narrow, by up to 1.8 eV."], "caution": "Some of these results are doubtful; see the notes after them.", "values": {"magnetic_order": "antiferromagnetic", "kind_of_order_is_decided_in_this_method": true, "net_moment_μB_per_formula_unit": 0.0, "site_moments_μB": {"Mn": [4.26, -4.26]}, "list_of_orders": [{"order": "the ground state's order (spins opposed in all of the Mn–Mn pairs at 3.31 Å, none at 5.44 Å, none at 6.33 Å and all at 7.66 Å)", "energy_meV_per_magnetic_atom": -2.0}, {"order": "spins opposed in all of the Mn–Mn pairs at 3.31 Å, none at 5.44 Å, none at 6.33 Å and none at 7.66 Å", "energy_meV_per_magnetic_atom": -2.0}, {"order": "spins opposed in all of the Mn–Mn pairs at 3.31 Å, none at 5.44 Å, all at 6.33 Å and all at 7.66 Å", "energy_meV_per_magnetic_atom": -2.0}, {"order": "spins opposed in all of the Mn–Mn pairs at 3.31 Å, none at 5.44 Å, all at 6.33 Å and none at 7.66 Å", "energy_meV_per_magnetic_atom": -1.9}, {"order": "parallel spins", "energy_meV_per_magnetic_atom": 0}]}, "structure": {"cell": {"a": 6.938, "b": 7.566, "c": 8.389, "alpha": 83.77, "beta": 82.16, "gamma": 81.4}, "sites": [["Ca", "2i", 0.1297, 0.393, 0.1711], ["Mn", "2i", 0.3348, 0.6545, 0.4228], ["H", "2i", 0.1483, 0.1048, 0.9444], ["H", "2i", 0.2432, -0.0336, 0.6857], ["H", "2i", 0.2213, 0.0175, 0.104], ["H", "2i", 0.2924, 1.0176, 0.341], ["H", "2i", 0.4245, 0.716, 0.0524], ["H", "2i", 0.5013, 0.9267, 0.2643], ["As", "2i", 0.1662, 0.2696, 0.5799], ["As", "2i", 0.3654, 0.6324, 0.8185], ["O", "2i", 0.0546, 0.6291, 0.3456], ["O", "2i", 0.1365, 0.1196, 0.0593], ["O", "2i", 0.1602, 0.1925, 0.402], ["O", "2i", 0.1799, 0.5276, 0.9102], ["O", "2i", 0.2333, 0.092, 0.7214], ["O", "2i", 0.3072, 0.765, 0.6534], ["O", "2i", 0.341, 0.403, 0.5729], ["O", "2i", 0.3627, 0.9101, 0.2867], ["O", "2i", 0.4166, 0.7836, 0.9462], ["O", "2i", 0.4222, 0.5092, 0.205]], "relaxed_in": "r²SCAN+U+rVV10 (U = 1.7 eV on Mn)", "starting_structure": "a measured one from the Crystallography Open Database"}, "ground_state": {"method": "r²SCAN+U+rVV10", "program": "dft", "energy_above_hull_meV_per_atom": 10}, "notes_on_the_results": {"notes": ["By their coarse meshes of k-points, the list's energies can be several meV off.", "Spins are opposed in all of the Mn–Mn pairs at 3.31 Å. The spins form alternating (1 −1 2) layers, 3.2 Å apart.", "This is the lowest state found from 16 collinear starts. The list's distances and energies, per Mn, are from rougher runs with fewer k-points, on the structure relaxed from parallel spins. With the two compared states relaxed and with the full k-points, this state lies 2.1 meV per Mn below parallel spins. The list leaves out further states, from −1.9 up."]}}